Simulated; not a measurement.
{"formula": "Tl2Cd2(SO4)3", "space_group": "P2_12_12_1", "property": "orbital make-up of the electronic states", "method": {"name": "r²SCAN, with Löwdin's projections of the states", "program": "our DFT code", "known_error": "In our tests on 61 crystals, our DFT code and VASP agreed within 0.05 eV on a centre and 1 point on a share nine times in ten, but another choice of orbitals often changes a share by 10 to 60% of itself, and typically moves a centre by 0.1 eV, or by 0.3 for an early metal's d and 0.7 for a metal's p."}, "notes": ["Our DFT code projects the states on free atoms' orbitals, made orthogonal by Löwdin's method, and our own script averages over energy, so counts and shares are approximate.", "A shell's centre is the mean energy of the middle 80% of its filled states, over all its element's atoms, and its marks are the means around their 10% and 90% points. Its count includes its share of the bonds, so a formally empty shell has one too.", "What a shell has below the lowest energy that is counted, as in the 2s bands of N, O and F, is left out, so its count can be short.", "In our tests against measurement (in arXiv:1505.05245 and arXiv:2007.11150), r²SCAN put the d states of Zn and Cd 1.6 to 3.2 eV too high.", "Energies are from the valence-band top, and states are counted down to −12 eV, or −17 for Tl 6s and Cd 4d. A shell may have gaps between its marks, so its centre is a mean and needn't be a level. Weight in a distant band can pull a mark far out, and the centre too.", "The shares of the highest filled and the lowest empty state are means over any states that are degenerate with them. Those within 0.3 eV can differ, since a flatter band nearby can outweigh that state.", "These states are calculated without spin–orbit coupling, which would split Tl 6p.", "The remaining notes are on the crystal's structure and ground state.", "The gap in r²SCAN is typically 20 to 30% too narrow, by our tests.", "With spin–orbit coupling a gap in r²SCAN is usually too narrow, so it needn't be nearer the real one than the gap without."], "caution": "Some of these results are doubtful; see the notes after them.", "values": {"filled_shells": {"Tl 6s": {"electrons_per_atom": 2.0, "centre_eV": -1.91, "lower_mark_eV": -4.2, "upper_mark_eV": -0.1}, "Tl 6p": {"electrons_per_atom": 0.5, "centre_eV": -3.55, "lower_mark_eV": -8.3, "upper_mark_eV": -1.0}, "Cd 4d": {"electrons_per_atom": 10.0, "centre_eV": -5.97, "lower_mark_eV": -7.3, "upper_mark_eV": -4.1}, "S 3p": {"electrons_per_atom": 1.2, "centre_eV": -6.04, "lower_mark_eV": -7.3, "upper_mark_eV": -3.6}, "O 2p": {"electrons_per_atom": 4.9, "centre_eV": -2.8, "lower_mark_eV": -7.1, "upper_mark_eV": -0.3}}, "shares_within_0.3_eV_of_the_valence_band_top_percent": {"O 2p": 84, "Tl 6s": 12, "Cd 4d": 2, "the rest": 2}, "shares_within_0.3_eV_of_the_conduction_band_bottom_percent": {"Tl 6p": 36, "O 2p": 7, "S 3p": 2, "Tl 6s": 1, "the rest": 54}, "shares_of_the_highest_filled_state_percent": {"O 2p": 71, "Tl 6s": 26, "Cd 4d": 1, "the rest": 1}, "shares_of_the_lowest_empty_state_percent": {"O 2p": 9, "Tl 6s": 3, "Tl 6p": 2, "S 3p": 1, "the rest": 85}}, "structure": {"cell": {"a": 10.342, "b": 10.356, "c": 10.456}, "sites": [["Tl", "4a", 0.059, 0.0373, 0.0519], ["Tl", "4a", 0.1872, 0.3292, 0.6828], ["Cd", "4a", 0.0775, 0.8972, 0.4043], ["Cd", "4a", 0.1682, 0.6856, 0.8414], ["S", "4a", 0.0265, 0.2134, 0.3732], ["S", "4a", 0.1332, 0.994, 0.7119], ["S", "4a", 0.2402, 0.381, 0.0074], ["O", "4a", 0.0067, 0.582, 0.1742], ["O", "4a", 0.0244, 0.3063, 0.2666], ["O", "4a", 0.0269, 0.0866, 0.6928], ["O", "4a", 0.0698, 0.7541, 0.0299], ["O", "4a", 0.0865, 0.8849, 0.7916], ["O", "4a", 0.1074, 0.3292, 0.9941], ["O", "4a", 0.1581, 0.2119, 0.4301], ["O", "4a", 0.171, 0.6991, 0.4291], ["O", "4a", 0.1798, 0.9436, 0.587], ["O", "4a", 0.2167, 0.6162, 0.6419], ["O", "4a", 0.2421, 0.0605, 0.7753], ["O", "4a", 0.2473, 0.515, 0.957]], "relaxed_in": "r²SCAN", "starting_structure": "a measured one from the Crystallography Open Database"}, "ground_state": {"method": "r²SCAN", "program": "our DFT code", "energy_above_hull_meV_per_atom": 0, "magnetic_order": "none"}, "notes_on_the_results": {"notes": ["The rest of the states lies in shells that aren't named, such as most elements' outer s, or in no orbital, as between the atoms. At the conduction-band bottom it is so large that the named shells are a poor description. Most metals' empty p shells aren't projected on, so their neighbours' counts and shares take in part of that weight.", "The remaining notes are on the crystal's structure and ground state.", "The ground state's band edges weren't searched for again with spin–orbit coupling, so its gap with that may be too wide."]}, "run_times": {"this_property": ["Our DFT code, r²SCAN single point with density of states (76 atoms, 3×3×3 k-mesh, 6×6×6 k-mesh for the density of states): 20 min on 16 vCPUs (Intel Xeon)."]}}